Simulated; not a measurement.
{"formula": "TiVBi", "space_group": "I4/mmm", "property": "magnetic moments under pressure", "method": {"name": "r²SCAN+rVV10, from cells of slightly less and more volume with the shape and atoms relaxed, at 0 K", "program": "dft", "known_error": "In our tests of r²SCAN on three strongly magnetic metals, the net moment's fall with pressure was within 12% of the measured one in two of them, but three times too small in YFe₂, and in 29 crystals whose d ln m/d ln V was 1 or more, another meta-GGA found no magnetic order in half, and typically differed by a factor of two in the rest."}, "notes": ["Its molecules, chains or layers are only weakly bound to one another, so the modulus, and any slope per GPa, is rough.", "The values leave out spin–orbit coupling.", "The remaining notes are on the crystal's structure and ground state.", "r²SCAN+rVV10 can give a metal moments that are too large, or that the real one lacks, and can choose the wrong order."], "caution": "Some of these results are doubtful; see the notes after them.", "structure": {"cell": {"a": 3.369, "c": 22.9}, "sites": [["Ti", "4e", 0, 0, 0.1623], ["V", "4e", 0, 0, 0.2781], ["Bi", "4e", 0, 0, 0.4175]], "relaxed_in": "r²SCAN+rVV10", "starting_structure": "a calculated one from the Alexandria database"}, "values": {"log_moment_slope_with_log_volume": 1.42, "hydrostatic_bulk_modulus_GPa": 46.5}, "ground_state": {"method": "r²SCAN+rVV10", "program": "dft", "energy_above_hull_meV_per_atom": 112, "magnetic_order": "antiferromagnetic"}, "notes_on_the_results": {"notes": ["With 2% less and more volume (steps of 0.02 in ln V), and the shape and atoms relaxed, in the same magnetic order, the pressure changes by +1.03 and −0.83 GPa, which is a bulk modulus of 46.5 GPa. Each 1% of volume changes a by 0.28% and c by 0.45%.", "The integral of the spin density's size, which is 0.79 μB per atom, changes by −3.15% when squeezed and by +2.52% when stretched, so d ln m/d ln V is 1.42.", "In this method a strain lowers the structure's energy, so it is mechanically unstable, and these results are for it with its symmetry kept."]}, "run_times": {"this_property": ["r²SCAN+rVV10 relaxation in a fixed cell, 7 runs (12 atoms, 484 k-points, spin-polarised): from 31 s (3 steps) to 93 s (4 steps) on 16 vCPUs (Intel Xeon), summing to 6.4 min."]}}